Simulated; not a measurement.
{"formula": "Na2CaPuSe4", "space_group": "P2/m", "property": "electric field gradients and quadrupole couplings", "method": {"name": "r²SCAN+rVV10", "program": "dft", "known_error": "In our tests on 74 crystals, none a known magnet or with a U, 83 quadrupole couplings lay typically 10% from the measured ones, but small ones can be far off, and in four salts with nearly degenerate d orbitals Fe's Mössbauer splittings were mostly 1.6 to 3 times too large."}, "notes": ["The gradients are for atoms at rest. Vzz is the tensor's principal value of largest size. A coupling is the size of eQVzz/h, for the isotope's tabulated quadrupole moment Q (Stone, IAEA, INDC(NDS)-0833, 2021). A site's number counts its element's sites in the structure's order.", "Spin–orbit coupling is left out, which can move the gradients at and beside Pu. In our tests it moved some heavy elements' by next to nothing, and Bi's in Bi₂Se₃ by over half.", "The gradients are those of the magnetic state, whose order, uneven filling of the orbitals or slight distortion can give a site a gradient or an asymmetry that the structure's symmetry forbids. Where it makes a site's atoms differ, the largest is given. An NQR line leaves out the hyperfine field of that order, which would split it.", "The remaining notes are on the crystal's structure and ground state.", "A partly filled 5f shell has several states in r²SCAN, and a calculation can end in one that is up to 0.1 eV per atom above the lowest, with another gap and another ranking of the magnetic orders.", "r²SCAN puts the filled 5f levels of plutonium too high and the empty ones too low, so the real gap may be much wider than r²SCAN's.", "r²SCAN+rVV10 can choose the wrong magnetic order, or give one to a crystal that really has none."], "caution": "Some of these results are doubtful; see the notes after them.", "values": {"sites": {"Na1": {"Vzz_1e21_V_per_m2": 0.117, "asymmetry": 0.57, "Vzz_axis": "along b", "isotope": "23Na", "quadrupole_coupling_size_MHz": 0.293, "highest_NQR_line_MHz": 0.155}, "Na2": {"Vzz_1e21_V_per_m2": 0.143, "asymmetry": 0.77, "Vzz_axis": "at 52° to its shortest bond (to Se)", "isotope": "23Na", "quadrupole_coupling_size_MHz": 0.361, "highest_NQR_line_MHz": 0.197}, "Ca": {"Vzz_1e21_V_per_m2": 0.65, "asymmetry": 0.32, "isotope": "43Ca", "quadrupole_coupling_size_MHz": 0.641, "highest_NQR_line_MHz": 0.136}, "Pu": {"Vzz_1e21_V_per_m2": null}, "Se1": {"Vzz_1e21_V_per_m2": -4.14, "asymmetry": 0.64}, "Se2": {"Vzz_1e21_V_per_m2": -4.97, "asymmetry": 0.82}}}, "structure": {"cell": {"a": 7.179, "b": 4.196, "c": 7.215, "beta": 109.13}, "sites": [["Na", "1a", 0, 0, 0], ["Na", "1e", 0.5, 0.5, 0], ["Ca", "1f", 0, 0.5, 0.5], ["Pu", "1g", 0.5, 0, 0.5], ["Se", "2m", 0.2575, 0, 0.7337], ["Se", "2n", 0.2657, 0.5, 0.2678]], "relaxed_in": "r²SCAN+rVV10", "starting_structure": "a calculated one from the Alexandria database"}, "ground_state": {"method": "r²SCAN+rVV10", "program": "dft", "energy_above_hull_meV_per_atom": 12, "magnetic_order": "antiferromagnetic"}, "notes_on_the_results": {"notes": ["In 10²¹ V/m², Vzz comes out as +12.0 (asymmetry 0.31) at Pu. That isn't given as a value, since the f shell may be partly filled, and this calculation can't be relied on for which of its orbitals are filled.", "Where the asymmetry is near 1, Vzz's sign and axis say little.", "The remaining notes are on the crystal's structure and ground state.", "The ground state's moments on plutonium are the spins alone, without the orbital moments that spin–orbit coupling brings. The real moments on plutonium, and their order, may be quite different, or they may vanish."]}, "run_times": {"this_property": ["r²SCAN+rVV10 single point with electric field gradients (16 atoms, 120 k-points, spin-polarised): 59 s on 16 vCPUs (Intel Xeon)."]}}